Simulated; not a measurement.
{"material": "amorphous Hf₅₀Al₂₅La₂₅ oxynitride with 11% N", "family": "amorphous high-κ oxides", "design": {"base": "Hf", "second": "La", "second_percent": 25, "third": "Al", "third_percent": 25, "fourth": null, "fourth_percent": 0, "nitrogen": 11}, "nominal_atomic_percent": {"Al": 9.4, "Hf": 18.81, "La": 9.4, "N": 6.86, "O": 55.53}, "method": "One cell of this glass, which learned potentials quenched from the melt and DFT then relaxed. One cell's values scatter about the glass's. Springs kept the hot anions from pairing. So fast a quench leaves more disorder than a real glass has, and the composition may really crystallise or unmix. VASP then calculated the cells in r²SCAN+rVV10 at one k-point, without spin. A learned potential proposes how the ions follow a strain or a field, and directions in which it slides are pinned. That can leave one cell's modulus a fifth too high. The moduli are Voigt's averages, an upper bound. Neighbours are counted within 1.32 times the cation's usual distance to its three nearest anions, and their means are over the cations. The mean bond length averages each kind of bond's median. The formation energy is from the elements' crystals and molecules, with no correction. The electrons' responses are plain r²SCAN's. The spectrum is of independent electrons on a finer mesh, with the empty bands raised by HSE06's shift. Tauc's line is fitted where α is 30,000 to 200,000 per cm, and no gap is given where it ends well below the cells' lowest transitions. The index is at 633 nm, from ε∞ in a finite field, with that spectrum's dispersion.", "check_against_measurements": {"summary": "Against measurements on dense films and bulk glasses of oxides and oxynitrides, this method's mean error, and its root-mean-square error in a change, were: density 1% low and 5% (45 cases); Young's modulus 18% low and 21% (29 cases); index 1% high and 3% (34 cases); dielectric constant κ 3% low and 37% (76 cases); Tauc gap 13% low and 23% (31 cases, and 1 with no value). Over amorphous materials of all sorts, they were 1% high and 2% for 50 bond lengths, and 1% high and 13% for 53 coordination numbers. No formation energy or thermal conductivity was compared.", "properties": {"density": {"bar": "met", "least_change_taken_as_resolved": "12%"}, "Young's modulus": {"bar": "missed, with an error in a change of 21% (23% among films), against a bar of 11% and 64% for predicting no change", "least_change_taken_as_resolved": "26%"}, "refractive index": {"bar": "missed, with an error in a change of 4.1% among films, against a bar of 3.5% and 19% for predicting no change", "least_change_taken_as_resolved": "7%"}, "dielectric constant κ": {"bar": "missed, with an error in a change of 37% (45% among films), against a bar of 15% and 90% for predicting no change", "least_change_taken_as_resolved": "57%"}, "Tauc gap": {"bar": "missed, with an error in a change of 23%, against a bar of 9% and 39% for predicting no change", "least_change_taken_as_resolved": "26%"}, "mean bond length": {"bar": "missed, with an error in a change of 2.7% among films, against a bar of 2% and 22% for predicting no change", "least_change_taken_as_resolved": "4%"}, "mean coordination number": {"bar": "missed, with an error in a change of 13% (15% among films), against a bar of 10% and 69% for predicting no change", "least_change_taken_as_resolved": "17%"}}}, "atoms_in_the_cell": {"Al": 9, "Hf": 19, "La": 10, "N": 7, "O": 56}, "density_g_per_cm3": 7.376, "youngs_modulus_gpa": 104.994, "mean_coordination": 5.842, "mean_bond_length_angstrom": 2.178, "formation_energy_ev_per_atom": -3.366, "static_dielectric_constant": 21.458, "refractive_index": 2.075, "tauc_gap_ev": 4.208, "bulk_modulus_gpa": 113.662, "shear_modulus_gpa": 39.001, "electronic_dielectric_constant": 4.156, "hse06_gap_between_levels_at_gamma_ev": 4.242, "failures": [], "structure_from_the_learned_potential": {"cubic_cell_side_angstrom": 11.047, "positions_angstrom": {"Al": [[6.41, 4.037, 9.498], [10.134, 10.138, 4.626], [2.754, 2.259, 6.617], [5.362, 1.493, 8.165], [0.452, 8.527, 0.027], [2.571, 7.736, 8.969], [0.445, 2.262, 0.658], [3.259, 1.309, 0.057], [4.319, 5.641, 8.226]], "Hf": [[5.561, 10.375, 5.698], [2.085, 4.993, 4.181], [5.435, 7.859, 10.723], [2.537, 4.259, 10.064], [7.973, 9.257, 2.927], [0.627, 1.034, 8.617], [9.402, 0.281, 1.163], [8.315, 9.165, 10.042], [0.996, 8.57, 3.271], [7.629, 1.203, 4.262], [8.509, 1.749, 9.676], [4.55, 4.701, 1.436], [6.035, 10.964, 0.3], [8.965, 10.98, 7.145], [3.399, 10.401, 8.651], [1.132, 4.835, 7.147], [2.005, 10.521, 5.54], [3.375, 7.434, 5.928], [0.475, 5.347, 1.423]], "La": [[10.909, 8.078, 7.407], [4.898, 8.009, 3.066], [9.144, 6.153, 3.799], [6.938, 7.135, 7.143], [8.859, 3.912, 6.821], [3.522, 1.512, 3.13], [10.928, 2.191, 4.021], [9.106, 5.856, 10.151], [7.822, 3.52, 1.649], [5.419, 4.248, 4.872]], "N": [[2.784, 8.784, 7.346], [9.519, 5.165, 1.768], [2.203, 0.534, 7.333], [7.704, 1.256, 0.526], [8.134, 10.91, 8.983], [9.051, 0.022, 3.21], [2.509, 5.905, 8.592]], "O": [[10.533, 1.296, 10.478], [6.106, 4.756, 2.797], [0.679, 3.827, 10.911], [1.022, 8.396, 9.431], [10.444, 5.456, 7.955], [7.684, 5.524, 5.635], [1.434, 8.849, 1.431], [4.516, 2.291, 6.843], [8.855, 7.909, 8.568], [3.615, 8.768, 9.964], [10.025, 0.671, 5.558], [4.441, 0.662, 1.226], [5.308, 8.415, 5.674], [3.618, 3.071, 0.197], [1.058, 3.916, 2.834], [0.785, 10.661, 3.726], [5.126, 10.806, 7.615], [8.54, 2.961, 4.408], [5.395, 9.264, 1.28], [10.757, 10.431, 7.998], [9.912, 8.562, 3.438], [1.588, 6.403, 5.883], [8.861, 9.352, 5.93], [3.917, 10.875, 4.84], [6.244, 9.557, 9.917], [8.398, 3.689, 10.266], [7.268, 7.48, 3.379], [0.413, 9.16, 5.501], [7.185, 0.671, 6.136], [4.743, 5.958, 6.566], [10.096, 9.625, 0.037], [10.991, 6.85, 0.181], [0.84, 6.485, 3.182], [4.603, 4.163, 9.052], [2.015, 1.582, 5.048], [3.646, 3.864, 3.192], [4.659, 0.885, 9.77], [5.257, 6.932, 8.932], [1.87, 1.484, 1.276], [2.651, 3.968, 5.878], [10.989, 4.216, 5.553], [6.075, 4.269, 0.185], [9.786, 1.923, 7.976], [6.526, 10.263, 3.884], [2.726, 8.67, 4.356], [1.654, 3.07, 8.202], [3.713, 6.216, 4.145], [4.812, 6.668, 1.187], [6.765, 2.441, 8.661], [2.623, 5.414, 0.621], [10.159, 2.113, 1.787], [7.432, 7.402, 10.791], [5.922, 2.009, 3.73], [7.85, 9.823, 1.043], [7.309, 5.147, 8.389], [2.134, 0.471, 9.935]]}}, "structure_relaxed_by_dft": {"cubic_cell_side_angstrom": 11.065, "positions_angstrom": {"Al": [[6.426, 4.029, 9.522], [10.192, 10.148, 4.627], [2.76, 2.269, 6.627], [5.354, 1.501, 8.185], [0.453, 8.532, 0.033], [2.593, 7.76, 8.973], [0.434, 2.271, 0.646], [3.262, 1.304, 0.048], [4.328, 5.645, 8.236]], "Hf": [[5.547, 10.407, 5.711], [2.057, 4.994, 4.197], [5.431, 7.885, 10.742], [2.539, 4.266, 10.063], [8.016, 9.29, 2.958], [0.63, 1.039, 8.621], [9.433, 0.281, 1.164], [8.327, 9.197, 10.055], [1.026, 8.586, 3.268], [7.56, 1.198, 4.233], [8.518, 1.747, 9.685], [4.541, 4.69, 1.433], [6.04, 10.967, 0.339], [9.011, 11.02, 7.133], [3.399, 10.437, 8.67], [1.13, 4.845, 7.162], [1.985, 10.548, 5.557], [3.377, 7.457, 5.933], [0.487, 5.339, 1.424]], "La": [[10.958, 8.112, 7.424], [4.965, 7.946, 3.087], [9.184, 6.167, 3.808], [6.941, 7.15, 7.177], [8.863, 3.944, 6.838], [3.445, 1.507, 3.12], [10.898, 2.192, 4.043], [9.121, 5.877, 10.156], [7.827, 3.532, 1.642], [5.364, 4.245, 4.873]], "N": [[2.758, 8.821, 7.346], [9.543, 5.145, 1.796], [2.227, 0.552, 7.349], [7.727, 1.251, 0.534], [8.175, 10.931, 8.981], [9.081, 0.06, 3.254], [2.513, 5.919, 8.597]], "O": [[10.542, 1.301, 10.49], [6.093, 4.776, 2.803], [0.67, 3.834, 10.92], [1.034, 8.381, 9.462], [10.45, 5.469, 7.962], [7.741, 5.578, 5.659], [1.445, 8.868, 1.421], [4.53, 2.307, 6.847], [8.884, 7.945, 8.582], [3.635, 8.796, 9.973], [10.268, 0.601, 5.642], [4.427, 0.648, 1.229], [5.315, 8.446, 5.711], [3.616, 3.071, 0.184], [1.057, 3.9, 2.835], [0.831, 10.674, 3.701], [5.134, 10.841, 7.629], [8.517, 2.932, 4.466], [5.417, 9.256, 1.305], [10.793, 10.438, 8.042], [9.952, 8.593, 3.401], [1.587, 6.412, 5.91], [8.907, 9.386, 5.909], [3.893, 10.887, 4.855], [6.257, 9.593, 9.954], [8.38, 3.703, 10.261], [7.307, 7.512, 3.392], [0.439, 9.119, 5.457], [7.228, 0.678, 6.128], [4.751, 5.964, 6.576], [10.113, 9.637, 0.041], [10.989, 6.858, 0.207], [0.856, 6.485, 3.177], [4.614, 4.176, 9.082], [1.999, 1.605, 5.066], [3.625, 3.867, 3.183], [4.646, 0.894, 9.785], [5.235, 6.959, 8.941], [1.861, 1.49, 1.251], [2.653, 3.979, 5.898], [11.007, 4.242, 5.543], [6.073, 4.248, 0.191], [9.784, 1.922, 7.972], [6.539, 10.289, 3.902], [2.761, 8.655, 4.35], [1.656, 3.081, 8.223], [3.715, 6.195, 4.172], [4.805, 6.658, 1.162], [6.767, 2.431, 8.686], [2.616, 5.413, 0.613], [10.176, 2.107, 1.788], [7.434, 7.42, 10.775], [5.856, 2.016, 3.72], [7.872, 9.845, 1.068], [7.296, 5.155, 8.399], [2.129, 0.473, 9.944]]}}, "run_times": ["melt and quench on the learned potential PET-MAD-S 1.6, 6 runs (101 atoms): 5,602 to 10,683 s each on 4 vCPUs (AMD EPYC, Intel Xeon).", "r²SCAN+rVV10 relaxation in VASP, 6 runs (101 atoms): 325 to 2,528 s each on 16 vCPUs (AMD EPYC, Intel Xeon).", "r²SCAN response to a field in VASP, 4 runs (101 atoms): 2,029 to 5,163 s each on 16 vCPUs (AMD EPYC).", "r²SCAN+rVV10 force constants in VASP, 4 runs (101 atoms): 985 to 2,303 s each on 16 vCPUs (AMD EPYC).", "r²SCAN+rVV10 elastic constants in VASP, 6 runs (101 atoms): 1,038 to 3,242 s each on 16 vCPUs (AMD EPYC, Intel Xeon).", "HSE06 levels in VASP, 4 runs (101 atoms): 221 to 452 s each on 16 vCPUs (AMD EPYC, Intel Xeon).", "r²SCAN optical spectrum in VASP, 4 runs (101 atoms): 715 to 845 s each on 16 vCPUs (AMD EPYC, Intel Xeon)."]}